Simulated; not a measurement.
{"formula": "LaNiO2", "space_group": "P4/mmm", "property": "relaxed structure and ground state", "method": {"name": "MS2", "program": "VASP 6.6.1", "in_general": "The crystal is relaxed with density functional theory in VASP, a plane-wave PAW code, using MS2, a meta-GGA functional, with spin. DFT starts from a learned potential's guess (PET-MAD or PET-OMat) where that lies near the starting structure, and from the starting structure too where the guess goes far. A few collinear magnetic orders are tried wherever a moment survives, and the relaxation keeps the starting symmetry unless such an order lowers it. All this is at 0 K, for perfectly ordered crystals, without zero-point energy, spin–orbit coupling, a Hubbard U or long-range dispersion forces. VASP gives the energies, forces and stresses, and our own optimiser moves the atoms and the cell, with the stress corrected for the finite cutoff. In our tests, runs on one structure settled in states up to 0.17 eV per atom apart, and volumes were up to 8% too small.", "caveats": ["The ground state's runs didn't search the filling of the open d or f shell, so a state of lower energy, perhaps with a gap, may have been missed.", "In our tests on magnetic metals, MS2's runs in VASP on one structure settled in states up to 0.17 eV per atom apart."]}, "values": {"volume_Å3_per_atom": 12.94, "density_g_per_cm3": 7.36, "formation_energy_eV_per_atom": -2.318, "band_gap_eV": 0.0, "magnetic_order": "antiferromagnetic", "net_spin_moment_μB_per_formula_unit": 0.0, "largest_atomic_spin_moment_μB": 1.05}, "structure": {"cell": {"a": 3.941, "c": 3.333}, "sites": [["La", "1a", 0, 0, 0], ["Ni", "1d", 0.5, 0.5, 0.5], ["O", "2e", 0, 0.5, 0.5]], "relaxed_in": "MS2", "starting_structure": "a calculated one from the Materials Project", "before_relaxation": {"space_group": "P4/mmm", "cell": {"a": 4.002, "c": 3.339}, "sites": [["La", "1a", 0, 0, 0], ["Ni", "1d", 0.5, 0.5, 0.5], ["O", "2e", 0, 0.5, 0.5]]}}, "notes_on_the_results": {"notes": ["Relaxed LaNiO₂: space group P4/mmm, 4 atoms in the primitive cell, 12.94 Å³ per atom, 7.36 g/cm³", "Neighbours: La has 8 O at 2.58 Å and 8 Ni at 3.25 Å [LaO₈ cube]. Ni has 4 O at 1.97 Å and 8 La at 3.25 Å. O has 2 Ni at 1.97 Å (180° apart) and 4 La at 2.58 Å. The shortest La–La distance is 3.33 Å and Ni–Ni 3.33 Å.", "Formation energy: −2.318 eV per atom, from double hcp La (space group P6_3/mmc), ferromagnetic fcc Ni (space group Fm-3m) and O₂ molecules.", "Magnetism: antiferromagnetic, with no net moment. Spins are parallel out to 3.33 Å, and opposed in all of the Ni–Ni pairs at 3.94 Å and in all at 5.16 Å. The spins form alternating (110) layers, 2.8 Å apart. The pairs that O bridges at over 140° are Ni–O–Ni at 3.94 Å (180°), all opposed. The moments within atomic spheres, whose radii are about 0.4 of each atom's shortest bond and so grow with it, are Ni ±1.05 μB.", "This is the lowest state found from ten collinear starts. On the structure relaxed from parallel spins, rougher runs with fewer k-points give the states these energies in meV per Ni, by the share of Ni–Ni pairs that are opposed: this order (none at 3.36 Å and all at 3.92 Å), −51; all at 3.36 Å and all at 3.92 Å, −36; half at 3.36 Å and all at 3.92 Å, −22; all at 3.36 Å and half at 3.92 Å, −3.9; parallel, 0. With each relaxed and with the full k-points, this state lies 59 meV per Ni below parallel spins. The list leaves out further states, from −1.0 up.", "Band gap (MS2): none, as the valence and conduction bands overlap, by at least 0.24 eV. The density of states at the Fermi level, averaged over about 0.1 eV, is 0.15 per eV per atom."]}, "run_times": {"this_calculation": ["VASP, MS2 single point, 12 runs (light settings): from 2.0 min (4 atoms, 250 k-points, spin-polarised) to 93 min (16 atoms, 64 k-points, spin-polarised) on 4 vCPUs (AMD EPYC), summing to 5.0 h.", "VASP, MS2 single point, 2 runs (8 atoms, 400 k-points, spin-polarised): 7.8 to 21 min each on 16 vCPUs (AMD EPYC).", "The learned potential PET-OMat, finite-difference Hessian to precondition DFT's relaxation, 6 runs: from 8 s (8 atoms) to 16 s (4 atoms) on 4 vCPUs, summing to 67 s.", "VASP, MS2 relaxation, 6 runs (spin-polarised): from 8.3 min (4 atoms, 360 k-points, 5 steps) to 26 min (8 atoms, 400 k-points, 4 steps) on 16 vCPUs, summing to 87 min.", "VASP, MS2 single point with band energies (8 atoms, 400 k-points, bands at 509 k-points, spin-polarised): 26 min on 16 vCPUs (AMD EPYC).", "Together these used 58 vCPU-hours."]}}